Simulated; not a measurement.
{"formula": "La2IrAuZn4", "space_group": "Amm2", "property": "relaxed structure and formation energy", "method": {"name": "r²SCAN", "program": "dft", "known_error": "On alloys and other crystals with few anions or none in our tests, it missed measured formation enthalpies by 0.05 eV per atom and volumes by 1.5% on average. Its competing phases and elements may have used any of our builds. Put on one zero, their energies agreed within 0.13 meV per atom in nine of ten, but about one magnetic run in fifty ended in another state."}, "notes": ["A learned potential took the relaxation's first steps, and DFT finished it. No distortion of lower symmetry was looked for, except any that an order of spins or orbitals brings, so the crystal may be unstable against one.", "The values with spin–orbit coupling rest on a further run, with no atom moved. All the others leave it out.", "The hull is built from a list of measured and predicted phases of these elements, in the same method. Most of those were relaxed by a learned potential and then loosely by DFT, which in a few left the potential's cell as it was.", "In our tests the cohesive energies of 22 transition metals missed by 0.4 eV per atom on average, and a compound carries its elements' errors in proportion.", "The states at the Fermi level are averaged over about 0.1 eV.", "A label such as La1 counts that element's sites, in the structure's order.", "The formation energy is relative to double hcp La, fcc Ir, fcc Au and hcp Zn.", "Our list of phases has no other structure of this formula, so none was compared."], "caution": "Some of these results are doubtful; see the notes after them.", "values": {"formation_energy_eV_per_atom": -0.552, "energy_above_hull_meV_per_atom": 35, "cohesive_energy_eV_per_atom": 3.59, "band_gap_eV": 0.0, "states_at_fermi_level_per_eV_per_atom": 0.5, "unenhanced_sommerfeld_coefficient_mJ_per_K2_per_mol_of_atoms": 1.17, "density_g_per_cm3": 9.59, "volume_Å3_per_atom": 20.1, "magnetic_order": "none", "formation_energy_with_spin_orbit_eV_per_atom": -0.555, "band_gap_with_spin_orbit_eV": 0.0, "states_at_fermi_level_with_spin_orbit_per_eV_per_atom": 0.51, "dimensions_of_bonding": 3, "is_polar": true, "nearest_neighbours_Å": {"Ir–Zn": 2.66, "Au–Zn": 2.72, "La–Ir": 2.79, "La–Au": 2.92}, "neighbours": {"La1": "3 Ir (1 at 2.79 and 2 at 3.14 Å), 10 Zn (4 at 3.18, 2 at 3.20 and 4 at 3.34 Å), 2 Au at 3.89 Å and 2 La at 3.92 Å", "La2": "3 Au (1 at 2.92 and 2 at 3.05 Å), 10 Zn (2 at 3.16, 4 at 3.24 and 4 at 3.44 Å), 2 Ir at 3.85 Å and 2 La at 3.92 Å", "Ir": "6 Zn (2 at 2.66 and 4 at 2.67 Å) and 3 La (1 at 2.79 and 2 at 3.14 Å)", "Au": "6 Zn (2 at 2.72 and 4 at 2.73 Å) and 3 La (1 at 2.92 and 2 at 3.05 Å)", "Zn1": "2 Ir at 2.67 Å, 4 Zn (1 at 2.68, 1 at 2.95 and 2 at 3.23 Å), 1 Au at 2.72 Å and 5 La (1 at 3.20, 2 at 3.24 and 2 at 3.34 Å)", "Zn2": "1 Ir at 2.66 Å, 2 Au at 2.73 Å, 4 Zn (1 at 2.88, 1 at 2.95 and 2 at 3.23 Å) and 5 La (1 at 3.16, 2 at 3.18 and 2 at 3.44 Å)"}, "lowest_mixture_of_other_formulas": [{"formula": "LaAuZn", "space_group": "Pnma", "share_of_atoms": 0.375, "formation_energy_eV_per_atom": -0.725, "structure_is_by_analogy": true}, {"formula": "LaIr2Zn3", "space_group": "P6/mmm", "share_of_atoms": 0.25, "formation_energy_eV_per_atom": -0.569, "structure_is_from": "Alexandria"}, {"formula": "LaZn4", "space_group": "Cmcm", "share_of_atoms": 0.208, "formation_energy_eV_per_atom": -0.372, "structure_is_from": "the Materials Project"}, {"formula": "LaIrZn2", "space_group": "Pnma", "share_of_atoms": 0.167, "formation_energy_eV_per_atom": -0.572, "structure_is_from": "Alexandria"}], "energy_above_that_mixture_meV_per_atom": 35}, "structure": {"cell": {"a": 7.248, "b": 4.417, "c": 10.046}, "sites": [["La", "2a", 0, 0, 0], ["La", "2b", 0.5, 0, 0.1491], ["Ir", "2a", 0, 0, 0.2774], ["Au", "2b", 0.5, 0, 0.8585], ["Zn", "4c", 0.185, 0, 0.7106], ["Zn", "4c", 0.3012, 0, 0.4295]], "relaxed_in": "r²SCAN", "before_relaxation": {"source": "a calculated one from the Open Quantum Materials Database", "space_group": "Amm2", "cell": {"a": 7.387, "b": 4.39, "c": 10.087}, "sites": [["La", "2a", 0, 0, 0], ["La", "2b", 0.5, 0, 0.1478], ["Ir", "2a", 0, 0, 0.2814], ["Au", "2b", 0.5, 0, 0.8566], ["Zn", "4c", 0.1856, 0, 0.7106], ["Zn", "4c", 0.2999, 0, 0.4316]]}}, "notes_on_the_results": {"notes": ["In a separate calculation of its elastic constants at 0 K, a strain lowered the structure's energy, so it came out mechanically unstable. These values are for it undistorted.", "No lower state came from starting with parallel spins."]}, "run_times": {"relaxation_and_ground_state": ["The learned potential PET-MAD, first guess at the structure, which DFT may not use (8 atoms): 15 s on 4 vCPUs (AMD EPYC).", "r²SCAN single point, 5 runs (8 atoms): from 15 s (72 k-points, spin-polarised) to 33 s (576 k-points) on 4 vCPUs (AMD EPYC), summing to 1.9 min.", "r²SCAN relaxation, 2 runs (8 atoms): 15 s (240 k-points, 7 steps) and 22 s (576 k-points, 6 steps) on 16 vCPUs (AMD EPYC).", "r²SCAN single point with band energies (8 atoms, 288 k-points, bands at 244 k-points): 18 s on 16 vCPUs (AMD EPYC).", "r²SCAN single point with density of states (8 atoms, 108 k-points, 864-point k-mesh for the density of states): 24 s on 4 vCPUs (AMD EPYC).", "r²SCAN+SOC single point with density of states (8 atoms, 108 k-points, 864-point k-mesh for the density of states): 36 s on 16 vCPUs (AMD EPYC).", "Together these used 35 vCPU-minutes."]}}